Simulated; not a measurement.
{"formula": "Y4Pt3", "space_group": "R-3", "property": "plasma frequency and Fermi velocity", "method": {"name": "r²SCAN", "program": "The DFT code and BoltzTraP2 26.3.1", "known_error": "In our tests on 28 metals, its plasma frequencies missed the measured ones by 13% in the median and were mostly too high, most of all in the magnets Fe and FeSn, at 1.7 and 2.6 times the measured."}, "notes": ["BoltzTraP2 interpolated the bands from 903 irreducible k-points. The sums over the Fermi surface are at 300 K, without spin–orbit coupling. The plasma frequency is Drude's, unscreened. All electrons are taken to have one mean free path λ, which isn't calculated. Correlations that make electrons heavier are left out."], "values": {"plasma_frequency_eV": 2.08, "rms_fermi_velocity_1e5_m_per_s": 2.61, "resistivity_times_mean_free_path_1e-16_ohm_m2": 31.5, "lowest_plasma_frequency_eV": 1.99, "highest_plasma_frequency_eV": 2.12, "resistivity_times_mean_free_path_along_best_axis_1e-16_ohm_m2": 30.3, "resistivity_times_mean_free_path_along_worst_axis_1e-16_ohm_m2": 34.2}, "structure": {"cell": {"a": 12.105, "c": 7.733}, "sites": [["Y", "3a", 0, 0, 0], ["Y", "3b", 0, 0, 0.5], ["Y", "18f", 0.0301, 0.4511, 0.2995], ["Pt", "18f", 0.0418, 0.2128, 0.26]], "relaxed_in": "r²SCAN", "starting_structure": "a calculated one from the Alexandria database"}, "ground_state": {"method": "r²SCAN", "program": "dft", "energy_above_hull_meV_per_atom": 33, "magnetic_order": "none"}, "notes_on_the_results": {"notes": ["The plasma frequency is 2.12 eV in the ab plane and 1.99 along c, with a root mean square of 2.08. On their own k-mesh, these sums have 0.57 states per eV and atom at the Fermi level.", "The resistivity times λ is 30.3 × 10⁻¹⁶ Ω m² in the ab plane and 34.2 along c, with a harmonic mean of 31.5.", "The remaining notes are on the crystal's structure and ground state.", "Spin–orbit coupling takes the ground state's density of states at the Fermi level from 0.61 to 0.49 per eV per atom."]}, "run_times": {"this_property": ["r²SCAN single point with band energies, 7 runs (14 atoms, 162 k-points): from 11 s (bands at 44 k-points) to 80 s (bands at 903 k-points) on 16 vCPUs (AMD EPYC), summing to 4.2 min.", "BoltzTraP2, band interpolation and Boltzmann transport, 4 runs (14 atoms, 9 bands): from 3 s (44 irreducible k-points) to 6 s (903 irreducible k-points) on 4 vCPUs (Intel Xeon), summing to 16 s.", "Together these used 68 vCPU-minutes."]}}